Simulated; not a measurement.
{"formula": "MgNiSnO(PO4)2", "space_group": "Pnma", "property": "band gap", "method": {"name": "HSE06, without phonons or spin–orbit coupling, but for the values that name the coupling", "program": "dft", "known_error": "In our tests on 44 magnetic insulators of 3d metals, HSE06 missed the measured gap, mostly an edge of absorption, by 0.7 eV on average, and was usually too wide."}, "notes": ["Excitations within a partly filled d shell can absorb light far below this gap.", "That is with the moments along c, and is only an estimate, since a magnet's band edges may be other states in the two methods.", "The remaining notes are on the crystal's structure and ground state.", "r²SCAN+U can choose the wrong magnetic order, or give one to a crystal that really has none."], "caution": "The crystal's structure or ground state is in some doubt; see the notes after the results.", "values": {"band_gap_eV": 4.62, "gap_type": "direct", "valence_top_at": "Γ", "conduction_bottom_at": "Γ", "least_direct_gap_eV": 4.62, "band_gap_with_spin_orbit_eV": 4.62, "sizes_of_the_largest_moments_within_atomic_spheres_μB": {"Ni": 1.74}}, "structure": {"cell": {"a": 14.292, "b": 6.359, "c": 7.527}, "sites": [["Mg", "4c", 0.1855, 0.25, 0.0371], ["Ni", "4a", 0, 0, 0], ["Sn", "4c", 0.1183, 0.25, 0.6412], ["P", "4c", 0.3102, 0.25, 0.6257], ["P", "4c", 0.428, 0.25, 0.145], ["O", "4c", 0.0654, 0.25, 0.8822], ["O", "4c", 0.2339, 0.25, 0.4767], ["O", "4c", 0.2503, 0.25, 0.7989], ["O", "4c", 0.4769, 0.25, 0.3247], ["O", "4c", 0.4989, 0.25, 0.9935], ["O", "8d", 0.133, 0.5454, 0.1138], ["O", "8d", 0.1392, 0.5636, 0.6248]], "relaxed_in": "r²SCAN+U (U = 2.4 eV on Ni)", "starting_structure": "a calculated one from the Materials Project"}, "ground_state": {"method": "r²SCAN+U", "program": "dft", "energy_above_hull_meV_per_atom": 73, "band_gap_eV": 3.55, "band_gap_with_spin_orbit_eV": 3.55, "magnetic_order": "ferromagnetic", "kind_of_order_is_decided_in_this_method": false}, "notes_on_the_results": {"notes": ["Both edges belong to the majority spin.", "Spin–orbit coupling doesn't change the gap in r²SCAN+U on this structure, and so is taken not to change HSE06's.", "The remaining notes are on the crystal's structure and ground state.", "The magnetic order is undecided, since the lowest states are too close to rank with confidence."]}, "run_times": {"this_property": ["HSE06 single point with band energies (56 atoms, 8 k-points, bands at 4 k-points, spin-polarised): 95 s on 32 vCPUs (Intel Xeon)."]}}